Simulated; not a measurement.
{"formula": "HfNi4Al3", "space_group": "P4/mmm", "property": "relaxed structure and formation energy", "method": {"name": "r²SCAN", "program": "dft", "known_error": "On alloys and other crystals with few anions or none in our tests, it missed measured formation enthalpies by 0.05 eV per atom and volumes by 1.5% on average. Its competing phases and elements may have used any of our builds. Put on one zero, their energies agreed within 0.13 meV per atom in nine of ten, but about one magnetic run in fifty ended in another state."}, "notes": ["A learned potential took the relaxation's first steps, and DFT finished it. No distortion of lower symmetry was looked for, except any that an order of spins or orbitals brings, so the crystal may be unstable against one.", "The values with spin–orbit coupling rest on a further run, with no atom moved. All the others leave it out.", "The hull is built from a list of measured and predicted phases of these elements, in the same method. Most of those were relaxed by a learned potential and then loosely by DFT, which in a few left the potential's cell as it was.", "In our tests the cohesive energies of 22 transition metals missed by 0.4 eV per atom on average, and a compound carries its elements' errors in proportion.", "The states at the Fermi level are averaged over about 0.1 eV.", "A label such as Al1 counts that element's sites, in the structure's order.", "The formation energy is relative to hcp Hf, ferromagnetic fcc Ni and fcc Al.", "Our list of phases has no other structure of this formula, so none was compared."], "values": {"formation_energy_eV_per_atom": -0.603, "energy_above_hull_meV_per_atom": 61, "cohesive_energy_eV_per_atom": 5.07, "band_gap_eV": 0.0, "states_at_fermi_level_per_eV_per_atom": 0.47, "unenhanced_sommerfeld_coefficient_mJ_per_K2_per_mol_of_atoms": 1.11, "density_g_per_cm3": 7.98, "volume_Å3_per_atom": 12.86, "magnetic_order": "none", "formation_energy_with_spin_orbit_eV_per_atom": -0.605, "band_gap_with_spin_orbit_eV": 0.0, "states_at_fermi_level_with_spin_orbit_per_eV_per_atom": 0.47, "dimensions_of_bonding": 3, "is_polar": false, "nearest_neighbours_Å": {"Ni–Al": 2.51, "Hf–Ni": 2.61}, "neighbours": {"Hf": "8 Ni at 2.61 Å and 6 Al (4 at 2.94 and 2 at 2.97 Å)", "Ni": "6 Al (4 at 2.51 and 2 at 2.61 Å), 2 Hf at 2.61 Å and 5 Ni (1 at 2.80 and 4 at 2.94 Å)", "Al1": "8 Ni at 2.51 Å, 4 Al at 2.94 Å and 2 Hf at 2.97 Å", "Al2": "8 Ni at 2.61 Å, 4 Hf at 2.94 Å and 2 Al at 2.97 Å", "Al3": "8 Ni at 2.51 Å and 6 Al (4 at 2.94 and 2 at 2.97 Å)"}, "lowest_mixture_of_other_formulas": [{"formula": "NiAl", "space_group": "Pm-3m", "share_of_atoms": 0.5, "formation_energy_eV_per_atom": -0.676, "structure_is_from": "the Materials Project"}, {"formula": "Ni2HfAl", "space_group": "P6_3/mmc", "share_of_atoms": 0.5, "formation_energy_eV_per_atom": -0.653, "structure_is_from": "Alexandria"}], "energy_above_that_mixture_meV_per_atom": 61}, "structure": {"cell": {"a": 4.16, "c": 5.945}, "sites": [["Hf", "1a", 0, 0, 0], ["Ni", "4i", 0, 0.5, 0.2641], ["Al", "1b", 0, 0, 0.5], ["Al", "1c", 0.5, 0.5, 0], ["Al", "1d", 0.5, 0.5, 0.5]], "relaxed_in": "r²SCAN", "before_relaxation": {"source": "a calculated one from the Alexandria database", "space_group": "P4/mmm", "cell": {"a": 4.166, "c": 6.084}, "sites": [["Hf", "1a", 0, 0, 0], ["Ni", "4i", 0, 0.5, 0.2653], ["Al", "1b", 0, 0, 0.5], ["Al", "1c", 0.5, 0.5, 0], ["Al", "1d", 0.5, 0.5, 0.5]]}}, "notes_on_the_results": {"notes": ["No lower state came from starting with parallel or opposed spins."]}, "run_times": {"relaxation_and_ground_state": ["The learned potential PET-OMat, first guess at the structure, which DFT may not use (8 atoms): 7 s on 4 vCPUs (AMD EPYC).", "r²SCAN single point, 12 runs: from 9 s (8 atoms, 294 k-points, light settings) to 36 s (16 atoms, 144 k-points, spin-polarised, light settings) on 4 vCPUs (Intel Xeon), summing to 3.4 min.", "r²SCAN relaxation (8 atoms, 392 k-points, 5 steps): 20 s on 4 vCPUs (Intel Xeon).", "r²SCAN relaxation (8 atoms, 864 k-points, 4 steps): 9 s on 16 vCPUs (Intel Xeon).", "r²SCAN single point with band energies (8 atoms, 490 k-points, bands at 207 k-points): 18 s on 4 vCPUs (Intel Xeon).", "r²SCAN single point with density of states (8 atoms, 245 k-points, 1,960-point k-mesh for the density of states): 16 s on 4 vCPUs (Intel Xeon).", "r²SCAN+SOC single point with density of states (8 atoms, 245 k-points, 1,960-point k-mesh for the density of states): 13 s on 16 vCPUs (AMD EPYC).", "Together these used 23 vCPU-minutes."]}}